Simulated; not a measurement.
{"reaction": "PH2(OiPr) → PH3 + Me2CO", "what": "β-Hydride elimination from OiPr in isopropoxyphosphine, in the gas", "ligands": {"OiPr": "isopropoxo"}, "about": "Each species is calculated as one uncharged molecule in vacuum, in its lowest form found, whatever its form in a real solid, liquid or vapour. Molecules are chosen to fill series, and some have never been made.", "series": ["β-Hydride elimination from OiPr in MH2(OiPr), in the gas", "β-Hydride elimination from X in PH2X, in the gas"], "method": {"program": "The DFT code, in Gaussian basis sets, with all electrons and scalar relativity (X2C).", "structures": "Shapes, conformers and spins were searched with the learned potential OrbMol-v2. The lowest few of each spin were then relaxed in PBE0-D3(BJ), which also gave the harmonic vibrations. That used x2c-TZVPPall on C and H, and the energies' basis on other atoms.", "energies": "Single points on those structures, each with a search for lower electronic states, in x2c-TZVPPall (quadruple zeta from K on) with added diffuse functions, and with no counterpoise correction. Open shells are unrestricted, and so is a singlet where that lowers it. Each species has the spin that is lowest in ωB97M-V, which is the main method. ωB97M(2) is a double hybrid.", "CCSD(T)": "On restricted Hartree–Fock orbitals, in x2c-TZVPPall, plus MP2's change on going to x2c-QZVPPall with added diffuse functions. Hf to Hg instead have cc-pwCVTZ-PP and cc-pwCVQZ-PP, with core potentials. The valence is correlated, with any shells just under it, and the rest is frozen. It isn't extrapolated to a complete basis.", "thermal_terms": "An ideal gas at 1 bar, of rigid rotors with PBE0-D3(BJ)'s unscaled harmonic vibrations. The entropy of modes under about 100 cm⁻¹ is damped by Grimme's formula. Only one conformer counts, so entropies and free energies of floppy molecules are rough. All the methods share these terms, and the spin–orbit shift.", "charges_and_bond_orders": "Intrinsic charges and spin populations come from the DFT code's own form of intrinsic atomic orbitals, and bond orders are Wiberg–Mayer indices in similar orbitals.", "spin_orbit_coupling": "Only degenerate radicals' first-order lowering is counted, from their PBE0 orbitals, or for a free atom from the DFT code's built-in PBE atom."}, "check_against_measurements": "This kind of step is unchecked, as the check had no such case. On 16 measured enthalpies of reductive elimination (of H2, CH4, SiH4 or a halogen, mostly from groups 13 and 14), ωB97M-V is off by a mean of 11 kJ/mol (3.7%), and passes the marks that were set beforehand.", "check_of_the_search": "Of 139 random reactions that were searched again, with 2.5 times the effort and other random starts, 0 of 263 species and 2 of 32 saddles came out over 4 kJ/mol lower. The largest fall in a barrier was 41 kJ/mol (13%). The reaction enthalpies moved by a mean of 0.1 kJ/mol (0.04%). That leaves out 1 whose repeat hadn't ended.", "products_less_reactants": {"enthalpy_at_298_K_kJ_per_mol": {"ωB97M-V": 43.7, "PBE0-D3(BJ)": 44.5, "r²SCAN-D4": 37.9, "ωB97M(2)": 43.6, "CCSD(T)": 43.9}, "agreement": "The 5 values agree on its sign. They span 7 kJ/mol, or 15% of ωB97M-V's.", "its_parts_kJ_per_mol": {"ωB97M-V electronic energy": 60.9, "spin–orbit shift": 0.0, "PBE0-D3(BJ) zero-point energy": -23.0, "heating to 298 K": 5.8}, "PBE0-D3(BJ)_entropy_at_298_K_J_per_mol_K": 160, "ωB97M-V_Gibbs_energy_at_1_bar_kJ_per_mol": {"298 K": -4, "500 K": -36, "700 K": -67}, "D3(BJ)_dispersion's_part_of_PBE0's_value_kJ_per_mol": 9.3}, "barrier": {"path": "One step, in the reactant's spin, in which a hydrogen moves from the ligand's β carbon to the centre, through a four-membered ring. No other mechanism was searched, and one may be faster.", "search": "It's the lowest found in 16 tries with the learned potential OrbMol-v2, refined in PBE0-D3(BJ). It was followed downhill to both sides in PBE0-D3(BJ) too.", "check_against_measurements": "This reaction counts as unchecked, as the check had too few cases like it. A check on 9 measured activation energies (of β-hydride elimination from alkyls of B, Al and Ga, and of the decay of SiH4, Si2H6 and GeH4) missed its marks, as only 5 gave a saddle in PBE0. With ωB97M-V added for such saddles, 9 of the same cases give one, and ωB97M-V is off by a mean of 10 kJ/mol (6.3%), and most on Si2H6, whose saddle lies under its products. Its changes between like molecules are 83% off, and too few are clear for a verdict.", "from_the_separate_reactants_to_the_saddle_without_tunnelling": {"enthalpy_at_298_K_kJ_per_mol": {"ωB97M-V": 305.6, "PBE0-D3(BJ)": 291.5, "r²SCAN-D4": 285.6, "ωB97M(2)": 309.6, "CCSD(T)": 311.4}, "agreement": "The 5 values agree on its sign. They span 26 kJ/mol, or 8% of ωB97M-V's.", "its_parts_kJ_per_mol": {"ωB97M-V electronic energy": 321.4, "spin–orbit shift": 0.0, "PBE0-D3(BJ) zero-point energy": -15.3, "heating to 298 K": -0.5}, "PBE0-D3(BJ)_entropy_at_298_K_J_per_mol_K": -5, "ωB97M-V_Gibbs_energy_at_1_bar_kJ_per_mol": {"298 K": 307, "500 K": 308, "700 K": 308}, "D3(BJ)_dispersion's_part_of_PBE0's_value_kJ_per_mol": -1.2}, "saddle_in_PBE0-D3(BJ)": {"imaginary_wavenumber_cm⁻¹": 1041, "breaking": [{"bond": "C–H", "length_Å": 1.351, "order": 0.41}, {"bond": "P–O", "length_Å": 1.992, "order": 0.26}], "forming": [{"bond": "P–H", "length_Å": 1.583, "order": 0.4}], "moving_hydrogen's_intrinsic_charge_e": 0.02, "centre's_intrinsic_charge_e": 0.48, "atoms_Å": "P 0.000 0.000 0.000; H -0.477 1.336 -0.015; H 1.365 0.559 -0.036; C -0.440 0.671 -3.037; C -0.674 -0.474 -2.078; C -0.592 -1.846 -2.705; O -1.599 -0.320 -1.145; H 0.512 0.587 -3.563; H -1.245 0.628 -3.777; H -0.496 1.628 -2.524; H 0.495 -0.537 -1.404; H -1.515 -1.961 -3.282; H -0.581 -2.615 -1.935; H 0.260 -1.962 -3.375"}}, "rates": {"method": "Transition-state theory for this one path, with no tunnelling or recrossing. It's capped where the step or its reverse would outrun the collisions of hard spheres 5 Å across. It's the forward rate alone, in the high-pressure limit, so a small molecule at a reactor's pressure can be far slower, and a surface far faster. The rates aren't checked against measurements, and an error of 10 kJ/mol changes one 8-fold at 300 °C. The methods share their entropies, whose error can be tenfold too, and isn't in the spread.", "200 °C": {"log10_of_the_rate_per_s": {"ωB97M-V": -21.0, "PBE0-D3(BJ)": -19.4, "r²SCAN-D4": -18.8, "ωB97M(2)": -21.4, "CCSD(T)": -21.6}, "spread_across_methods_in_powers_of_ten": 2.8, "in_ωB97M-V": {"set_by": "the saddle", "ΔH_kJ_per_mol": 306, "log10_of_the_prefactor_of_exp(−ΔH/RT)_per_s": 12.8}}, "300 °C": {"log10_of_the_rate_per_s": {"ωB97M-V": -15.0, "PBE0-D3(BJ)": -13.7, "r²SCAN-D4": -13.2, "ωB97M(2)": -15.3, "CCSD(T)": -15.5}, "spread_across_methods_in_powers_of_ten": 2.3, "in_ωB97M-V": {"set_by": "the saddle", "ΔH_kJ_per_mol": 305, "log10_of_the_prefactor_of_exp(−ΔH/RT)_per_s": 12.9}}, "400 °C": {"log10_of_the_rate_per_s": {"ωB97M-V": -10.8, "PBE0-D3(BJ)": -9.7, "r²SCAN-D4": -9.2, "ωB97M(2)": -11.1, "CCSD(T)": -11.2}, "spread_across_methods_in_powers_of_ten": 2.0, "in_ωB97M-V": {"set_by": "the saddle", "ΔH_kJ_per_mol": 305, "log10_of_the_prefactor_of_exp(−ΔH/RT)_per_s": 12.9}}}, "species": [{"species": "PH2(OiPr)", "name": "isopropoxyphosphine", "formula": "C3H9OP", "spin": "singlet", "starts_relaxed": {"by the learned potential": 32, "by DFT, until clearly higher": 1}, "in_PBE0-D3(BJ)": {"bonds_to_the_centre": [{"ligand": "H", "count": 2, "distances_Å": {"P–H": 1.432}, "bond_order": 0.94, "relaxed_force_constant_N_per_m": 305, "ligand's_intrinsic_charge_e": -0.06}, {"ligand": "OiPr", "count": 1, "distances_Å": {"P–O": 1.631}, "bond_order": 0.87, "relaxed_force_constant_N_per_m": 443, "ligand's_intrinsic_charge_e": -0.38}], "angles_degrees": {"H–P–H": [91], "H–P–O": [100, 102]}, "centre's_charge_e": {"intrinsic": 0.49, "Bader": 1.82}, "dipole_moment_D": 2.03, "highest_filled_level_eV": -7.35, "orbital_gap_eV": 7.05, "zero_point_energy_kJ_per_mol": 305.4, "entropy_at_298_K_J_per_mol_K": 346, "strongest_harmonic_infrared_bands_[cm⁻¹,km/mol]": [[973, 125], [1017, 110], [1146, 91], [2309, 92], [2317, 104]], "atoms_Å": "P 0.000 0.000 0.000; H 1.272 0.650 -0.100; H 0.629 -1.286 0.020; C -0.123 0.609 -3.830; C 0.362 -0.201 -2.651; C 0.356 -1.689 -2.927; O -0.502 0.102 -1.548; H 0.512 0.434 -4.700; H -1.145 0.324 -4.086; H -0.111 1.674 -3.598; H 1.377 0.118 -2.379; H -0.649 -2.015 -3.202; H 0.678 -2.256 -2.053; H 1.034 -1.925 -3.749"}}, {"species": "PH3", "name": "phosphine", "formula": "H3P", "spin": "singlet", "starts_relaxed": {"by the learned potential": 16, "by DFT, until clearly higher": 3}, "in_PBE0-D3(BJ)": {"bonds_to_the_centre": [{"ligand": "H", "count": 3, "distances_Å": {"P–H": 1.419}, "bond_order": 1.0, "relaxed_force_constant_N_per_m": 334, "ligand's_intrinsic_charge_e": 0.01}], "angles_degrees": {"H–P–H": [93]}, "centre's_charge_e": {"intrinsic": -0.03, "Bader": 1.5}, "dipole_moment_D": 0.63, "highest_filled_level_eV": -7.89, "orbital_gap_eV": 7.65, "zero_point_energy_kJ_per_mol": 62.8, "entropy_at_298_K_J_per_mol_K": 210, "strongest_harmonic_infrared_bands_[cm⁻¹,km/mol]": [[1002, 17], [1131, 22], [2407, 29], [2418, 100]], "atoms_Å": "P 0.000 0.000 0.000; H 1.240 -0.593 -0.353; H 0.581 1.280 0.195; H 0.134 -0.353 1.368"}}, {"species": "Me2CO", "name": "acetone", "formula": "C3H6O", "smiles": "CC(C)=O", "spin": "singlet"}], "run_times": ["search over shapes, conformers and spins, with the learned potential OrbMol-v2, 3 runs (4 to 14 atoms): 12 to 51 s each on 4 vCPUs (AMD EPYC, Intel Xeon).", "PBE0-D3(BJ) relaxations and vibrations, in the DFT code, 3 runs (4 to 14 atoms): 8 to 85 s each on 4 vCPUs (AMD EPYC).", "single points in four functionals, with PBE0's charges and bond orders, in the DFT code, 4 runs (4 to 14 atoms): 10 to 107 s each on 4 vCPUs (AMD EPYC, Intel Xeon).", "CCSD(T) in a triple-zeta basis, and MP2 in a quadruple-zeta one, in the DFT code, 2 runs (14 atoms): 43 to 51 s each on 16 vCPUs (AMD EPYC).", "CCSD(T) in a triple-zeta basis, and MP2 in a quadruple-zeta one, in the DFT code (4 atoms): 3 s on 4 vCPUs (AMD EPYC).", "CCSD(T) in a triple-zeta basis, and MP2 in a quadruple-zeta one, in the DFT code (10 atoms): 11 s on 8 vCPUs (AMD EPYC).", "search for the saddle point, with the learned potential OrbMol-v2 (14 atoms): 106 s on 4 vCPUs (AMD EPYC).", "PBE0-D3(BJ) saddle search and vibrations, in the DFT code (14 atoms): 198 s on 4 vCPUs (AMD EPYC)."]}